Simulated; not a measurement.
{"formula": "Ba3IrIn", "space_group": "P2_1/c", "property": "electric field gradients and quadrupole couplings", "method": {"name": "r²SCAN", "program": "our DFT code", "known_error": "In our tests on 74 crystals, 83 quadrupole couplings of various elements lay typically 10% from the measured ones, and within 25% four times in five, though small ones can be far off."}, "notes": ["The gradients are for atoms at rest. Vzz is the tensor's principal value of largest size. A coupling is the size of eQVzz/h, for the isotope's tabulated quadrupole moment Q (Stone, IAEA, INDC(NDS)-0833, 2021). A site's number counts its element's sites in the structure's order. The gradients are calculated with harder PAW data than usual, which can change the gradients at elements other than Ir by about a tenth.", "Spin–orbit coupling is left out, which can move the gradients at and beside Ir and In. In our tests it moved some heavy elements' by next to nothing, and Bi's in Bi₂Se₃ by over half.", "The gradient at Ir is less sure than the known error says. In our repeats of gradients over 0.3 × 10²¹ V/m² that passed our other checks, our DFT code's and VASP's sizes differed by over a quarter at 17 of 48 sites of Ni and 12 of 44 of Ir, against 4% of all others."], "caution": "Some of these results are doubtful; see the notes after them.", "structure": {"cell": {"a": 11.086, "b": 6.093, "c": 11.814, "beta": 99.19}, "sites": [["Ba", "4e", 0.0263, 0.0817, 0.1542], ["Ba", "4e", 0.252, 0.0063, 0.4462], ["Ba", "4e", 0.4123, 0.5194, 0.649], ["Ir", "4e", 0.0659, 0.5748, 0.0879], ["In", "4e", 0.2682, 0.5068, 0.251]], "relaxed_in": "r²SCAN", "starting_structure": "a calculated one from the Alexandria database"}, "values": {"sites": {"Ba1": {"Vzz_1e21_V_per_m2": -10.5, "asymmetry": 0.84, "isotope": "137Ba", "quadrupole_coupling_size_MHz": 60.1, "highest_NQR_line_MHz": 33.4}, "Ba2": {"Vzz_1e21_V_per_m2": 3.95, "asymmetry": 0.75, "isotope": "137Ba", "quadrupole_coupling_size_MHz": 22.5, "highest_NQR_line_MHz": 12.3}, "Ba3": {"Vzz_1e21_V_per_m2": 7.87, "asymmetry": 0.64, "isotope": "137Ba", "quadrupole_coupling_size_MHz": 44.9, "highest_NQR_line_MHz": 24.0}, "In": {"Vzz_1e21_V_per_m2": -11.5, "asymmetry": 0.66, "isotope": "115In", "quadrupole_coupling_size_MHz": 215, "highest_NQR_line_MHz": 34.6}}}, "ground_state": {"method": "r²SCAN", "program": "our DFT code", "energy_above_hull_meV_per_atom": 56, "magnetic_order": "none"}, "notes_on_the_results": {"notes": ["By Löwdin's projections, Ir's d orbitals hold 8.16 electrons, and dxy + dx²−y² − (dxz + dyz)/2 − dz² is +0.27, with z along the axis of Vzz. These counts move charge from anions to cations, so they compare only between sites with like neighbours, and to about 0.03 electron. A positive imbalance makes Vzz more positive, but uneven p orbitals, which aren't counted, often outweigh it.", "At Ba1, Ba2, Ba3 and In, a coarser mesh of k-points may change the gradient by up to a quarter, or by 0.04 × 10²¹ V/m² where it is small.", "Where the asymmetry is near 1, Vzz's sign and axis say little."]}, "run_times": {"this_property": ["Our DFT code, r²SCAN single point with electric field gradients, 2 runs (20 atoms, 800 eV cutoff): 1.7 min (120 k-points) and 9.6 min (252 k-points) on 16 vCPUs.", "Our DFT code, r²SCAN single point (20 atoms, 120 k-points): 71 s on 16 vCPUs (Intel Xeon).", "Together these used 3.3 vCPU-hours."]}}